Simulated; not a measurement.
{"formula": "BaP", "space_group": "P-62m", "property": "Pockels effect", "method": {"name": "r²SCAN perturbation theory for χ⁽²⁾, the Raman tensors and the Born charges, and r²SCAN+rVV10 finite displacements for the vibrations at Γ, in a clamped cell at 0 K and at low optical frequency", "program": "The DFT code, with our own scripts for combining those by Veithen, Gonze and Ghosez's formula", "known_error": "In our tests on three crystals whose gaps in r²SCAN are under 1.5 eV, CdSe's r was 0.9 times the measured one, GaAs's 1.4 times, and CuCl's had the wrong sign."}, "notes": ["r is in Voigt's notation, with x along a and z along c. Symmetry gives the entries that aren't listed, and all change sign in the inverted crystal.", "Each largest value is over all polarisations of the light and directions of the field. The field's sense, which isn't given, is the one that makes r positive, and its parts' signs follow that.", "A field E changes the refractive index n by −n³rE/2."], "caution": "The crystal's structure or ground state is in some doubt; see the notes after the results.", "values": {"largest_r_pm_per_V": 0.27, "largest_n3r_pm_per_V": 4.43, "largest_n3r_over_the_permittivity_along_the_field_pm_per_V": 0.4, "of_the_largest_r": {"light_polarised": "along a", "field": "along a", "electrons_part_pm_per_V": -0.07, "ions_part_pm_per_V": 0.34, "clamped_permittivity_along_the_field": 11.2, "vibrations_that_give_most": [{"frequency_cm-1": 78, "part_pm_per_V": 0.71, "kinetic_energy": "98% on Ba"}, {"frequency_cm-1": 199, "part_pm_per_V": -0.24, "kinetic_energy": "90% on P"}, {"frequency_cm-1": 95, "part_pm_per_V": -0.16, "kinetic_energy": "92% on Ba"}]}, "r_pm_per_V": {"r11": -0.27}, "electrons_parts_pm_per_V": {"r11": 0.07}, "ions_parts_pm_per_V": {"r11": -0.34}, "refractive_indices_for_light_polarised": {"across c": 2.54, "along c": 2.919}}, "structure": {"cell": {"a": 8.471, "c": 6.382}, "sites": [["Ba", "3f", 0.3006, 0, 0], ["Ba", "3g", 0.6375, 0, 0.5], ["P", "2e", 0, 0, 0.3252], ["P", "4h", "1/3", "2/3", 0.1799]], "relaxed_in": "r²SCAN+rVV10", "starting_structure": "a calculated one from the Open Quantum Materials Database"}, "ground_state": {"method": "r²SCAN+rVV10", "program": "dft", "energy_above_hull_meV_per_atom": 3, "magnetic_order": "none"}, "notes_on_the_results": {"notes": ["The electrons' response keeps r²SCAN's own gap, which is about 0.9 eV on its k-mesh, though a mesh can miss the band edges. The cell is clamped, as above its acoustic resonances, so the part that a piezoelectric strain adds is left out.", "The product n³r is largest for about the same light and field as r.", "The ratio of n³r to the clamped permittivity along the field is largest for about the same light and field as r.", "The remaining notes are on the crystal's structure and ground state.", "At its size, the gap in r²SCAN+rVV10 is typically 20 to 40% too narrow, by our tests, and can be under half the real one."]}, "run_times": {"this_property": ["r²SCAN DFPT Raman tensors and χ⁽²⁾ with their ground state (12 atoms, 36 k-points, 288-point k-mesh for the density and further k-points of its own for the field's response): 5.9 min on 16 vCPUs (AMD EPYC).", "r²SCAN+rVV10 finite-difference Γ-point phonons with their ground state (12 atoms, 80 k-points): 59 s on 16 vCPUs (AMD EPYC).", "r²SCAN DFPT permittivity and Born charges with their ground state (12 atoms, 80 k-points, further k-points of its own for the field's response): 26 s on 16 vCPUs (AMD EPYC).", "Together these used 1.9 vCPU-hours."]}}